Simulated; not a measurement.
{"formula": "SrLa2WO7", "space_group": "P2_1/c", "property": "Seebeck coefficient against doping and temperature", "of": {"carriers": "holes"}, "method": {"name": "Boltzmann equation at a constant relaxation time, on r²SCAN's bands with spin–orbit coupling", "program": "The DFT code and BoltzTraP2 26.3.1", "known_error": "In our only tests with gaps over 1 eV in r²SCAN, on three oxides and TiCoSb, whose gaps reach 2.2 eV, it fell short of all 14 measured coefficients, typically by a third. Our checks add no k-points between the lines that a note describes, so a value can occasionally be off by several times what they show, above all where many bands cross near an edge, as in a supercell."}, "notes": ["Each mass is that of one parabolic band with as many holes and the same conductivity or Seebeck coefficient.", "The values without an axis are for grains of all orientations side by side. In so low a symmetry the axes are the conductivity's principal ones, which are found anew at each doping and temperature.", "While one sign of carrier conducts, the coefficient depends on how the relaxation time changes with energy, and not on its length. The second set of values has scattering in proportion to the density of states, which in doped crystals missed measurements by more, nearly always falling short, and sometimes had the wrong sign.", "Doping only moves the Fermi level in the static crystal's bands, which is crude at 10²¹ per cm³. Phonon drag and polarons are left out, and whether the crystal can be so doped or so heated isn't calculated.", "The remaining notes are on the crystal's structure and ground state.", "In a wide-gap oxide of Ti, V, Nb, Ta, Mo or W, the gap in r²SCAN is typically 0 to 15% below the measured edge of absorption, by our tests."], "caution": "Some of these results are doubtful; see the notes after them.", "structure": {"cell": {"a": 8.849, "b": 5.786, "c": 12.675, "beta": 105.13}, "sites": [["Sr", "4e", 0.011, 0.0142, 0.365], ["La", "4e", 0.2991, 0.515, 0.4173], ["La", "4e", 0.4297, 0.014, 0.6306], ["W", "4e", 0.212, 0.0382, 0.1646], ["O", "4e", 0.0009, 0.5538, 0.3353], ["O", "4e", 0.1809, 0.2441, 0.0359], ["O", "4e", 0.1941, 0.7266, 0.5748], ["O", "4e", 0.2412, 0.1584, 0.7412], ["O", "4e", 0.259, 0.6139, 0.8022], ["O", "4e", 0.4359, 0.0533, 0.178], ["O", "4e", 0.4951, 0.2411, 0.4896]], "relaxed_in": "r²SCAN", "starting_structure": "a calculated one from the Materials Project"}, "values": {"net_doping_per_cm3": [1e+18, 1e+19, 1e+20, 1e+21], "seebeck_coefficient_microvolt_per_K": {"300 K": [735, 537, 340, 154], "600 K": [797, 598, 400, 202], "900 K": [827, 628, 430, 231]}, "seebeck_coefficient_with_scattering_by_density_of_states_microvolt_per_K": {"300 K": [686, 487, 292, 124], "600 K": [780, 582, 384, 192], "900 K": [815, 617, 418, 221]}, "seebeck_coefficient_by_axis_microvolt_per_K": {"best conducting": {"300 K": [714, 516, 319, 135], "600 K": [805, 607, 408, 206], "900 K": [825, 627, 428, 227]}, "second": {"300 K": [765, 566, 369, 178], "600 K": [792, 594, 396, 202], "900 K": [828, 630, 431, 234]}, "third": {"300 K": [730, 532, 334, 142], "600 K": [785, 587, 388, 189], "900 K": [827, 629, 430, 234]}}, "conductivity_over_relaxation_time_1e18_per_ohm_m_s": {"300 K": [0.0037, 0.037, 0.36, 3.0], "600 K": [0.0024, 0.024, 0.24, 2.2], "900 K": [0.0018, 0.018, 0.18, 1.7]}, "conductivity_over_relaxation_time_by_axis_1e18_per_ohm_m_s": {"best conducting": {"300 K": [0.0053, 0.053, 0.51, 3.9], "600 K": [0.0031, 0.031, 0.31, 2.9], "900 K": [0.0024, 0.024, 0.24, 2.2]}, "second": {"300 K": [0.0041, 0.041, 0.41, 3.8], "600 K": [0.0031, 0.031, 0.3, 2.7], "900 K": [0.0023, 0.023, 0.23, 2.1]}, "third": {"300 K": [0.0017, 0.017, 0.17, 1.3], "600 K": [0.001, 0.01, 0.099, 0.88], "900 K": [0.00074, 0.0074, 0.073, 0.67]}}, "fermi_level_below_the_valence_band_top_eV": {"300 K": [-0.17, -0.11, -0.05, 0.02], "600 K": [-0.39, -0.27, -0.15, -0.02], "900 K": [-0.62, -0.45, -0.27, -0.08]}, "conductivity_mass_in_electron_masses": {"300 K": [7.6, 7.6, 7.8, 9.3], "600 K": [12, 12, 12, 13], "900 K": [16, 16, 16, 17]}, "seebeck_mass_in_electron_masses": {"300 K": [6.5, 6.5, 6.5, 6.3], "600 K": [5.2, 5.2, 5.2, 4.9], "900 K": [4.4, 4.4, 4.4, 4.2]}, "highest_power_factor_over_relaxation_time_1e10_W_per_m_K2_s": {"300 K": 7.3, "600 K": 8.8, "900 K": 8.9}, "doping_at_that_power_factor_per_cm3": {"300 K": 7e+20, "600 K": 1e+21, "900 K": 1e+21}, "seebeck_coefficient_at_that_power_factor_microvolt_per_K": {"300 K": 180, "600 K": 202, "900 K": 231}, "gap_of_these_bands_eV": 3.43}, "ground_state": {"method": "r²SCAN", "program": "dft", "energy_above_hull_meV_per_atom": 0, "magnetic_order": "none"}, "notes_on_the_results": {"notes": ["The holes are so heavy that they may hop rather than move in bands, which the calculation assumes.", "The bands have a gap of 3.43 eV, against a gap of 3.48 eV without spin–orbit coupling. r²SCAN puts empty f bands too low and filled ones too high, so these results would be unreliable if the narrow f bands of La lay near a band edge, which this calculation doesn't tell.", "The sums count the calculated bands' states within 1.2 eV of the band edges, with BoltzTraP2's limit on the Fermi function's argument (fd._FD_XMAX) set to 60. For the second set, our script finds the mean squared velocity at each energy in bins of 0.005 meV, on up to eight randomly shifted k-meshes.", "BoltzTraP2 interpolated the bands from 620 k-points that symmetry leaves distinct, and misses further points near the edges by about 1 meV. The crystal's lattice planes lie up to 12.2 Å apart, so each k-point near a band edge was put on a line of 16 across the zone, at right angles to those planes. As a check, the sums were repeated with lines of half as many, and with a Fourier series that is smoother from one line to the next, each time with other random shifts. That changes the given tables of Seebeck coefficients and conductivities by 4% or less, with a coefficient's size taken as at least 86 μV/K and at most 500.", "The highest power factor is sought among the dopings of 10¹⁷ to 10²¹ per cm³ that give the coefficient the carriers' own sign, and leave the Fermi level within 0.5 eV of the gap. At 600 and 900 K it is still rising at one of those limits."]}, "run_times": {"this_property": ["r²SCAN+SOC single point with band energies, 2 runs (44 atoms, 18 k-points): 95 s (bands at 25 k-points) and 3.5 min (bands at 62 k-points) on 16 vCPUs (Intel Xeon).", "r²SCAN+SOC single point with band energies, 6 runs (44 atoms, 18 k-points): from 6.7 min to 10 min (both of those: bands at 96 k-points) on 16 vCPUs (Intel Xeon), summing to 52 min.", "BoltzTraP2, band interpolation and Boltzmann transport, 3 runs (44 atoms, 41 bands): from 22 s (316 irreducible k-points) to 31 s (620 irreducible k-points) on 4 vCPUs (AMD EPYC), summing to 82 s.", "Together these used 15 vCPU-hours."]}}